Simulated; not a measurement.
{"formula": "CsKVCl6", "space_group": "Cm", "property": "band gap", "method": {"name": "HSE06, without phonons or spin–orbit coupling", "program": "dft", "known_error": "In our tests on 44 magnetic insulators of 3d metals, HSE06 missed the measured gap, mostly an edge of absorption, by 0.7 eV on average, and was usually too wide."}, "notes": ["HSE06 can hold up moments and open a false gap in a compound that is really a metal, as many with one d electron or a mixed valence are.", "Coordinates of k are in the reciprocal axes of the conventional cell.", "The remaining notes are on the crystal's structure and ground state.", "r²SCAN+U+rVV10 can choose the wrong magnetic order, or give one to a crystal that really has none.", "A U can give moments to a compound with one d electron that really has none, as it does the metal SrVO₃, and VO₂, whose ions really pair.", "With a U, an order of the d orbitals can distort a crystal far more than it really does."], "caution": "The crystal's structure or ground state is in some doubt; see the notes after the results.", "structure": {"cell": {"a": 12.059, "b": 6.865, "c": 5.806, "beta": 90.19}, "sites": [["Cs", "2a", 0, 0, 0], ["K", "2a", 0.338, 0, 0.4927], ["V", "2a", 0.6685, 0, 0.2723], ["Cl", "2a", 0.5074, 0, 0.045], ["Cl", "2a", 0.8276, 0, 0.5012], ["Cl", "4b", 0.0904, 0.2625, 0.502], ["Cl", "4b", 0.2468, 0.2613, 0.0439]], "relaxed_in": "r²SCAN+U+rVV10 (U = 1 eV on V)", "starting_structure": "a calculated one from the Alexandria database"}, "values": {"band_gap_eV": 2.2, "gap_type": "direct", "valence_top_at": "zone-boundary point k = (1, 0, 0)", "conduction_bottom_at": "zone-boundary point k = (1, 0, 0)", "least_direct_gap_eV": 2.2, "sizes_of_the_largest_moments_within_atomic_spheres_μB": {"V": 0.95}}, "ground_state": {"method": "r²SCAN+U+rVV10", "program": "dft", "energy_above_hull_meV_per_atom": 28, "band_gap_eV": 0.87, "magnetic_order": "ferromagnetic", "kind_of_order_is_decided_in_this_method": false}, "notes_on_the_results": {"notes": ["Both edges belong to the majority spin.", "The remaining notes are on the crystal's structure and ground state.", "The crystal's relaxation moved far from the starting structure.", "The crystal's relaxation began in space group P312 with 9 atoms in the primitive cell, and didn't keep that symmetry.", "The magnetic order is undecided, since the lowest states are too close to rank with confidence.", "The gap depends on the order: in r²SCAN+U+rVV10 and on the same k-points, another state, with opposed spins and no net moment, has a gap that is 0.13 eV wider."]}, "run_times": {"this_property": ["HSE06 single point with band energies (9 atoms, 36 k-points, bands at 6 k-points, spin-polarised): 58 s on 16 vCPUs (Intel Xeon)."]}}